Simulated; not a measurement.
{"formula": "Sr2(CN2)Cl2", "space_group": "C2/m", "property": "Bader charges", "method": {"name": "r²SCAN, with Bader's analysis of the density", "program": "our DFT code", "known_error": "In our tests on over 100 crystals, our DFT code's and VASP's mean charges of an element differed by 0.01 e in the median, and by about 0.3 e at most, in perchlorates, where our DFT code's match a calculation with all the electrons."}, "notes": ["A Bader charge is not an oxidation state: in a salt it's usually smaller, and in an alloy it also counts how the atoms share the space.", "Our own script averages the atoms' charges, and gives any maximum of the density on a bond between two like atoms of a non-metal or metalloid to those atoms.", "The remaining notes are on the crystal's structure and ground state.", "The gap in r²SCAN is typically 20 to 30% too narrow, by our tests."], "structure": {"cell": {"a": 9.655, "b": 4.267, "c": 7.275, "beta": 97.98}, "sites": [["Sr", "4i", 0.3179, 0, 0.2284], ["C", "2a", 0, 0, 0], ["N", "4i", 0.1151, 0, 0.946], ["Cl", "4i", 0.37, 0, 0.6488]], "relaxed_in": "r²SCAN", "starting_structure": "a measured one from the Crystallography Open Database"}, "values": {"mean_charges_e": {"Sr": 1.64, "C": 1.72, "N": -1.66, "Cl": -0.83}, "mean_basin_volumes_Å3": {"Sr": 18.4, "C": 6.7, "N": 18.7, "Cl": 32.8}}, "ground_state": {"method": "r²SCAN", "program": "our DFT code", "energy_above_hull_meV_per_atom": 0, "magnetic_order": "none"}, "run_times": {"this_property": ["Our DFT code, r²SCAN single point with Bader charges (7 atoms, 240 k-points): 10 s on 4 vCPUs (AMD EPYC)."]}}